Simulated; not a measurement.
{"step": "C6H6* → cyclo[CCHCHCHCHCH]* + H*", "abbreviations": {"C6H6": "benzene, C6H6"}, "face": "C49-TiSi₂(021)", "about": "Part of a network of reactions for the thermal atomic layer deposition of TiSi2 on itself. The slab was cut from the crystal at rev-vdW-DF2's lattice (a = 3.537, b = 13.585, c = 3.572 Å), and is 8.6 Å thick, with its lowest 56% of atoms held and Si outermost. In rev-vdW-DF2 it had the lowest surface energy, by only 0.1%, of 34 endings of 9 low-index faces that aren't polar, each in its smallest cell, at chemical potentials midway between those of the film's equilibria with its two neighbouring solids. In rev-vdW-DF2's tests of this slab with Cl, CO and an adatom, a finer k-mesh than the energies' moved an energy of adsorption by up to 0.010 eV (0.7%), a wider cell (where the site was the same) by 0.01 eV (0.8%), and more held layers by 0.04 eV (3.3%), where the percentages are of those energies' mean size. By rev-vdW-DF2's static energies this ending would take up more Si even at the film's Si-poor limit, so a lone fragment here binds to a face that would probably be partly covered. The solid TiSi2 of a cycle's reactions is the usual form, against which this one's static energy is -0.015 eV an atom in rev-vdW-DF2. The film is taken to be this form of the crystal, though it may grow in another, or be amorphous.", "method": "Plane-wave PAW DFT in our DFT code. rev-vdW-DF2 made the structures and vibrations, from starts that learned potentials proposed, and r²SCAN+rVV10, optB88-vdW and RPBE are single points on those structures. optB88-vdW is close kin to rev-vdW-DF2, so their agreement shows little, and RPBE has no dispersion, so it binds large fragments too weakly. A star marks what is adsorbed. Each fragment is alone in its cell on a clean face, where a film that grows is crowded and rough. Energies are electronic, with no zero-point energy unless they say so. The slab is Ti30Si60, with its lowest 50 atoms held, in a cell of 1.36 nm² by 27.5 Å, with a dipole correction. Its k-mesh is 2×2 shifted for structures and 3×3 for energies, which are extrapolated from a Gaussian smearing of 0.2 eV. Each energy had a search for lower electronic states. rev-vdW-DF2's also tested for a magnet, and the other methods have spin only where it found one. Wavenumbers are with the slab held still, so by the reduced mass the stretch of a bond to one of its atoms is too low, by up to about half where that atom is much the lighter. Reactants and products are each at their lowest found, and apart, from runs that aren't among those timed here. Free molecules and solids were relaxed in rev-vdW-DF2 too, in cells and meshes of their own, and each method has one cutoff for them and the slab. Atoms count as bonded within 1.22 times the sum of their covalent radii plus 0.1 Å, and hollows of different stacking aren't told apart.", "search": "The learned potential PET-MAD began 18 scans and 40 guesses with the bonds half made, and refined the lowest, which it also tried at 24 other places. Another learned potential climbed from 32 copies of the lowest tops. DFT tried 4 of the lowest paths, and a lower one may exist. Moves between sites and conformers are taken to be faster than the step. One calculator jumped between all these structures, which is the likely cause of any warning on its trajectory's energy.", "known_errors": ["Against 15 barriers of small molecules on Ru, Rh, Ir and NiAl, derived from measurements (three are those of functionals that match molecular beams, one of them RPBE), the mean absolute error was 0.41 eV (46% of the mean size) in rev-vdW-DF2, 0.50 (55%) in r²SCAN+rVV10, 0.35 (39%) in optB88-vdW and 0.16 (18%) in RPBE. On average rev-vdW-DF2 put the 7 from the gas 0.56 eV (77%) too low, the 5 splittings on the surface 0.29 eV (31%) too low and the 3 recombinations 0.28 eV (22%) too high. In rev-vdW-DF2, 29 differences between them of over 0.2 eV (0.87 on average) were 58% off, and 86% had the right sign. So rev-vdW-DF2 missed our pass mark (0.2 eV and 25%, with differences under 50% off and 85% right in sign). RPBE met it. Trends between faces are barely tested. No measured case had a halogen, a precursor or a large ligand, or was on Mo or a silicide.", "A random 162 steps were searched again on PET-MAD alone, about three times as hard and from another seed. In rev-vdW-DF2 its top was over 0.1 eV lower (about 14% of a typical barrier) in 24, and that much higher in 11. Only 10 of the lower ones were converged saddles that lead to the products, and those were at most 0.5 eV lower.", "As a test of the program alone, VASP made r²SCAN+rVV10 single points on the same structures for 1099 steps of smaller fragments without spin. Its barriers differed from our DFT code's by a mean 0.004 eV (0.6% of their mean size), and by at most 0.03."], "outcome": "The top is a saddle that was converged on DFT's forces, with a negative curvature along its mode. DFT relaxations from its two sides gave the structures before and after it. Those could stop at 0.05 eV/Å, so either may be a shelf and no true minimum.", "top_above_the_reactants_eV": {"rev-vdW-DF2": 1.11, "r²SCAN+rVV10": 1.12, "optB88-vdW": 1.25, "RPBE": 1.47, "range": "0.36 eV, 29% of their mean size (0.14 eV without RPBE)"}, "top_above_the_free_molecule_eV": {"rev-vdW-DF2": 0.62, "r²SCAN+rVV10": 0.61, "optB88-vdW": 0.67, "RPBE": 1.65, "range": "1.04 eV, 117% of their mean size (0.06 eV without RPBE)", "signs": "agree"}, "reaction_energy_eV": {"rev-vdW-DF2": -0.36, "r²SCAN+rVV10": -0.51, "optB88-vdW": -0.28, "RPBE": -0.01, "range": "0.50 eV, 172% of their mean size (0.23 eV without RPBE)", "signs": "too near zero to tell"}, "rates": {"about": "By transition-state theory, at kT/h over the highest in free energy of the top and the two sides, with no tunnelling, diffusion or count of equivalent paths. Where two fragments meet, a constant is per site, and is to be multiplied by both coverages. The adsorbate's atoms vibrate harmonically on a rigid slab, with imaginary modes and those under 50 cm⁻¹ raised to that, which understates the entropy of what is loosely bound.", "°C": [200, 300, 400], "forward": {"rev-vdW-DF2_zero_point_change_to_the_top_eV": -0.18, "rev-vdW-DF2_prefactor_over_the_top_at_300_°C_per_s": "7.2e+11", "log10_rate_constant_per_s": {"rev-vdW-DF2": [1.9, 3.7, 5.0], "r²SCAN+rVV10": [1.8, 3.6, 4.9], "optB88-vdW": [0.4, 2.5, 3.9], "RPBE": [-1.9, 0.6, 2.3], "range": [3.8, 3.1, 2.7], "range_without_RPBE": [1.5, 1.2, 1.1]}}, "backward": {"rev-vdW-DF2_zero_point_change_to_the_top_eV": -0.06, "rev-vdW-DF2_prefactor_over_the_top_at_300_°C_per_s": "6.3e+12", "log10_rate_constant_per_s": {"rev-vdW-DF2": [-2.3, 0.4, 2.3], "r²SCAN+rVV10": [-4.0, -1.0, 1.1], "optB88-vdW": [-3.0, -0.2, 1.8], "RPBE": [-2.4, 0.3, 2.2], "range": [1.7, 1.4, 1.2], "range_without_RPBE": [1.7, 1.4, 1.2]}}, "from_the_gas": {"about": "Of an ideal gas that is trapped at every collision, and then either leaves or takes this step, on 15 sites a nm².", "collisions_per_site_and_s_at_10_Pa": [9100.0, 8300.0, 7700.0], "log10_chance_per_collision": {"rev-vdW-DF2": [-8.7, -7.6, -6.8], "r²SCAN+rVV10": [-8.6, -7.5, -6.8], "optB88-vdW": [-9.2, -8.0, -7.2], "RPBE": [-19.6, -16.6, -14.5], "range": [11.0, 9.1, 7.7], "range_without_RPBE": [0.6, 0.5, 0.4]}}}, "in_rev-vdW-DF2": {"apart": {"C6H6*": "no bond to the slab", "cyclo[CCHCHCHCHCH]*": "C to 1 Si", "H*": "H to 1 Si"}, "along_the_path": {"before": {"eV_against_the_top_on_the_structures_mesh": -1.05, "parting_C7–H8_Å": 1.09, "bonded": "no bond to the slab"}, "top": {"eV_against_the_top_on_the_structures_mesh": 0.0, "parting_C7–H8_Å": 1.54, "bonded": "C to 1 Si and 1 Ti; H to 1 Ti"}, "after": {"eV_against_the_top_on_the_structures_mesh": -1.1, "parting_C7–H8_Å": 2.89, "bonded": "C to 1 Si; H to 1 Si and 1 Ti"}}, "at_the_top": {"bonds_to_the_slab_Å": {"C7–Si(s)": [2.08], "C7–Ti(s)": [2.48], "H8–Ti(s)": [1.82]}, "own_bonds_Å": {"C1–C3": 1.4, "C3–C5": 1.39, "C5–C7": 1.44, "C7–C9": 1.44, "C1–C11": 1.4, "C9–C11": 1.39}, "bader_charge_e": -0.64, "bader_charges_e": {"C1": -0.01, "C3": -0.01, "C5": -0.03, "C7": -0.58, "C9": -0.04, "C11": -0.0}, "work_function_eV": {"clean": 4.95, "with_it": 4.23}, "d_band_centre_of_the_bonded_atoms_when_clean_eV": 1.01, "largest_move_of_a_slab_atom_Å": 0.17, "wavenumbers_cm-1": "1031i 59 66 108 138 178 205 379 434 598 601 663 686 717 810 901 931 951 973 979 1024 1069 1147 1179 1264 1322 1403 1434 1475 1523 1561 3021 3073 3082 3086 3102", "structure_Å": "C1 0.00 0.00 3.89; H2 -0.16 -0.29 4.93; C3 1.12 -0.46 3.20; H4 1.85 -1.11 3.69; C5 1.32 -0.11 1.87; H6 2.19 -0.50 1.35; C7 0.40 0.73 1.15; H8 0.92 2.12 0.70; C9 -0.72 1.20 1.92; H10 -1.42 1.89 1.45; C11 -0.92 0.83 3.24; H12 -1.79 1.21 3.77; Ti(s) 1.28 1.57 -1.00; Si(s) -0.43 -0.35 -0.42"}}, "notes": ["In RPBE the reactant lies above the free molecule at this structure, so that method's rates here mean little.", "No barrier was sought between the gas and its adsorbed state."], "run_times": ["a search for a fragment's poses with the learned potential PET-MAD (102 atoms): 823 s on 16 vCPUs (AMD EPYC).", "a search for a step's saddles with the learned potential PET-MAD (102 atoms): 1,743 s on 16 vCPUs (Intel Xeon).", "rev-vdW-DF2 search for a saddle and its ends in our DFT code, with the learned potential PET-MAD choosing the steps, 2 runs (102 atoms): 832 to 1,138 s each on 16 vCPUs (AMD EPYC, Intel Xeon).", "rev-vdW-DF2 relaxation of a slab in our DFT code (90 atoms): 52 s on 16 vCPUs (Intel Xeon).", "rev-vdW-DF2 single point on a slab in our DFT code, with a search for lower electronic states, 3 runs (90 to 102 atoms): 22 to 560 s each on 16 vCPUs (AMD EPYC, Intel Xeon).", "r²SCAN+rVV10 single point on a slab in our DFT code, with a search for lower electronic states, 2 runs (90 to 102 atoms): 124 to 733 s each on 16 vCPUs (AMD EPYC, Intel Xeon).", "optB88-vdW single point on a slab in our DFT code, with a search for lower electronic states, 2 runs (90 to 102 atoms): 68 to 112 s each on 16 vCPUs (Intel Xeon).", "RPBE single point on a slab in our DFT code, with a search for lower electronic states, 2 runs (90 to 102 atoms): 38 to 64 s each on 16 vCPUs (AMD EPYC).", "searches for saddles and their ends with a learned potential, and not DFT (102 atoms): 9 s on one shared H100.", "rev-vdW-DF2 force constants of an adsorbate by finite differences in our DFT code, 2 runs (102 atoms): 806 to 1,153 s each on 16 vCPUs (Intel Xeon)."]}